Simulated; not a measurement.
{"title": "Selective deposition: HfCl₄ [hafnium tetrachloride] on a layer of the inhibitor SiMe₂(nOct)(NMe₂) [(dimethylamino)dimethyl(octyl)silane] on bare Cu(111)", "layer": {"each_molecule_binds_by": "SiMe₂(nOct)(NMe₂) → SiC₁₂H₂₈N* + ½ H₂", "molecules_in_the_full_cell": 2, "molecules_per_nm2": 1.3, "note": "The layer is taken as given here, whether or not it would form and last at a process's temperature."}, "notation": "A star marks what is bound to the surface, and an inhibitor's group is written as its formula in square brackets.", "series": [{"series": "Selective deposition: HfCl₄ [hafnium tetrachloride] on a layer of SiMe₂(nOct)(NMe₂) [(dimethylamino)dimethyl(octyl)silane] on each surface", "what_changes": "the surface"}, {"series": "Selective deposition: each precursor on a layer of SiMe₂(nOct)(NMe₂) [(dimethylamino)dimethyl(octyl)silane] on bare Cu(111)", "what_changes": "the precursor"}, {"series": "Selective deposition: HfCl₄ [hafnium tetrachloride] on a layer of each inhibitor on bare Cu(111)", "what_changes": "the inhibitor"}], "method": {"slab": "The slab was cut from the bulk crystal, with 4 atomic layers. The lowest 2 are held at the bulk's places. Its pattern was then repeated in a wider cell. Learned potentials proposed the layer's packing. For this record DFT relaxed all but the 54 held atoms of the slab's 192 (Cu₁₀₈Si₂C₂₄H₅₆N₂), in a periodic cell of 13.08 by 13.08 Å at 120° (1.48 nm²) that is 27.5 Å high. Those atoms and that height are the full layer's.", "dft": "Plane-wave PAW DFT, with a cutoff of 510 eV (around which the plane waves fade out), a 2×2 mesh of k-points shifted from Γ by 0.5 and 0.5 of a step, Gaussian smearing of 0.2 eV and a dipole correction. Each gas is one molecule in a box, at the same cutoff. Structures were converged on r²SCAN+rVV10's own forces, to 0.05 eV/Å, or at worst 0.1, unless a doubt says otherwise, by our optimiser, in which a learned potential only chooses the next point. Each energy is then a single point with a search for lower electronic states, magnetic ones included. The values in optB88-vdW and rev-vdW-DF2 are such single points on r²SCAN+rVV10's structures, and not those methods' own minima or saddles.", "search": "The structures were proposed by the potential PET-MAD (PET-MAD-S 1.6, learned from r²SCAN without spin), with D3(BJ) added. For binding, the whole precursor was dropped on the layer from up to 32 starts, and the lowest were briefly annealed with the layer. A reaction's own start counts as bound too, unless the potential's way in to it has a hump that would hinder it. A lower start behind such a hump is noted, or listed as a reaction if it binds by over 1.8 eV. Each search's energies count from the lowest, in DFT, of a few forms of the layer alone, among them any lower one that it had itself made. These reactions were searched, unless a note says otherwise: the sort that is fastest on the clean face and up to two others, at the roomiest places that the layer leaves, and the likeliest of a few sorts of attack on the inhibitor. For each, the precursor was lowered into the layer from up to 32 starts, held with its bonds half made, and annealed. The lowest structures were climbed to saddles, or scanned along those bonds. Where the top was low, the precursor was also drawn back out by stages, to look for a higher point on its way in. DFT then converged the best path's top and its products, but didn't follow the path between them. A saddle has a negative curvature in DFT along the reacting bonds, and may have soft unstable motions besides. Where none was reached, the top is a structure that springs held, without the springs' energy, which can lie above or below the true saddle. Where the way in has a top too, the values are for the one whose free energy at 500 K is estimated to be higher, and each rate takes whichever is higher by its own method and temperature. A second learned potential also annealed some of the best structures, and its structure is used where DFT found that clearly lower. A lower pose or path, or another reaction altogether, may exist.", "states": "All of these are r²SCAN+rVV10's, unless a key names another method. An atom's number is its place in the cell, and a bonded neighbour is any atom within about 1.3 times the sum of the covalent radii, which at a saddle can be a mere contact. Energies count from the surface before the step, with any arriving gas far away. The dipole is the whole cell's, and is positive where its positive end is on top. The room above a site is the mean distance to the inhibitors' nearest heavy atom from points 1.5, 3 and 4.5 Å above it, each counted up to 6 Å. Positions are those of the precursor and the atoms that hold it, with the vacuum along +z.", "rates": "Rates are by transition-state theory, from each named method's energies on r²SCAN+rVV10's structures, with a value for each temperature. The spread is the range of the methods' logarithms. rev-vdW-DF2 and optB88-vdW are close kin, so their agreement shows little. Gases are ideal, with their translation, rigid rotation, symmetry number and spin. Vibrations from the clean face are r²SCAN+rVV10's harmonic ones for the same sort of state without the inhibitor, so they leave out any entropy that crowding takes. Estimated vibrations come from a rule of ours, which turns a gas's rigid motions into soft vibrations and is fitted to calculated ones, so their prefactors are only typical ones. On 919 calculated states, most of them outside that fit, it misses the free energy's thermal part by 12% on average (about 13-fold in a rate at 280 °C), and by far more with bulky ligands, so it's shifted to match a like calculated state where there is one. Every site is taken to cover 0.2 nm², to match the calculated one, to ignore its neighbours and to trap each molecule that strikes it while it's empty. Desorption follows from that by detailed balance. “At once” marks a constant over kT/h, about 10¹³ s⁻¹, where this theory fails and no spread is given. A reaction's rate is how fast an unreacted site is converted for good, if that were its only reaction. A product can fall back until its by-product leaves, or until a further step uses it up, which is assumed to take a second. Only the time that a site spends unreacted is counted, so a rate can exceed that step's. The rate includes the wait for a molecule, so it can't exceed the collisions, and methods that all reach that limit may still differ on the barrier. Tunnelling, other conformers and a weakly bound molecule's free gliding are left out, so the spread isn't the whole error. These are single steps on an ideal face, and not rates of growth. An unbonded top on the way in has a loose molecule's estimate, plus 0.14 eV at 500 K, which is the mean excess of six such tops' own vibrations on oxides."}, "known_errors": ["This method's transition states missed our check against measurements: r²SCAN+rVV10 put 18 of 19, mostly of small molecules on silicon and metals, lower against the gas than experiments do, and was off by 0.38 eV on average (76% of their mean size, or 3.7 decades in a rate at 250 °C), and rev-vdW-DF2 by 0.30 eV (59%). A second check judged r²SCAN+rVV10's mean errors by pass marks that we fixed beforehand. Its measurements are mostly of small molecules, and its desorptions mostly of weakly bound ones, near 200 K. The 55 free-energy barriers to desorption from metals were 22% off, mostly too high, which passes, but is no better than guessing one value for all (rev-vdW-DF2 was 30% off, mostly too low, and misses). Without Au and Ag r²SCAN+rVV10's error is 32%, which would miss. The 31 on bare oxides and graphite were 18% off, which passes (rev-vdW-DF2 was 29% off, and misses). The 20 prefactors of desorption were 1.5 decades off, mostly too high, which only just passes, but is no better than guessing one value for all. The 16 free-energy barriers to a first reaction on metals were 26% off, mostly too low, which misses (rev-vdW-DF2 was 26% off, mostly too low, and misses). The 14 free-energy barriers to a layer's decomposition on metals were 51% off, mostly too high, which misses, and is no better than guessing one value for all (rev-vdW-DF2 was 50% off, and misses). The worst was four times too high, in a perfect layer that left its fragments no free site, and 3 more layers gave no value. The 10 chances that a precursor reacts at a collision were 4.2 decades off, too high in 8, which misses, and is no better than guessing one value for all (rev-vdW-DF2 was 4.0 decades off, too high in 8, and misses). About half of those references are our estimates from the dose that saturates a face, whereas the calculation is for its best site. The 12 chances that H₂ or CH₄ reacts at a collision with a metal were 1.6 decades off, too high in 12, which passes (rev-vdW-DF2 was 1.0 decades off, too high in 10, and passes). The 43 full layers' densities were 27% off, which misses. On metals the outcome was right for 42 of 43 molecules that react on heating, and 18 of 27 that leave whole, which misses. Another 5 of its slowest cases hadn't ended. No rate was checked for a precursor of Mo, Ru or Hf, on a native oxide, or for any precursor on a layer.", "The layer is one packing in a small periodic cell, on an ideal slab, and a missing molecule repeats in every cell. A real layer has a range of gaps, and boundaries and dirt, and can spread aside to make room. A co-reactant can also change it, as by hydrolysing a silane's remaining ligands. So these numbers don't say whether a real film grows. No barrier in a layer has been checked against a measurement.", "Forty cases on layers were searched again, from another seed and with twice the effort. In r²SCAN+rVV10, 76 bound states moved by 0.06 eV on average (5% of the binding), and three were lower by 0.2 to 0.9 eV. 126 reactions' tops moved by 0.15 eV (13% of their mean distance from the gas's level): 12 were lower by 0.2 to 1.3 eV, and 14 higher by 0.2 to 1.0. So the fastest rate at 250 °C moved over a hundredfold on 17 of 75 faces. Both searches share their potentials and their rules for sites, and can miss the same path.", "Outside the rates, energies are electronic ones, extrapolated to no smearing, with no zero-point, thermal or entropy terms and no spin–orbit coupling. They hold for this slab and coverage, and the slab's size wasn't varied for this case.", "These are calculated steps on ideal slabs, and no forecast of whether or where a film grows, even where the methods agree. A rule that we built on such steps called 22 of 50 published cases of selective deposition rightly (44%), where always saying “no selectivity” gets 25."], "on_the_full_layer": {"the_layer_alone": {"room_above_the_roomiest_site_Å": 2.4, "work_function_eV": 3.48, "dipole_e_Å": 1.21}, "binding": {"value": {"quantity": "adsorption energy of the whole precursor, which is negative where it binds", "eV": {"r²SCAN+rVV10": -0.43, "optB88-vdW": -0.55, "rev-vdW-DF2": -0.38}, "agreement": "The slab's 3 methods with dispersion agree on the sign, and span 0.17 eV, or 40% of r²SCAN+rVV10's value."}, "held_by": "no bond or hydrogen bond, going by distances", "shortest_distances_Å": {"its Hf to an inhibitor's H": 3.23}, "height_of_its_Hf_above_the_undisturbed_layer's_highest_heavy_atom_Å": 1.2, "bader_charge_of_the_bound_molecule_e": 0.0}, "reactions": [{"sort": "scission of its Hf–Cl bond", "equation": "HfCl₄ → HfCl₃* + Cl*"}, {"sort": "an attack at the N that anchors the inhibitor, with a ligand going to the face's Cu", "equation": "[C₁₂H₂₈NSi]* + HfCl₄ → Cl* + [C₁₂H₂₈NSi]HfCl₃*", "outcome": "DFT converged a saddle, which in the learned potential leads from the whole precursor to the products. On the way in between the inhibitors, the potential found no hump that lay above both its own top of the reaction and a level 1.1 eV under the gas.", "values": [{"quantity": "energy of the saddle, from the layer and the gas apart", "eV": {"r²SCAN+rVV10": 0.69, "optB88-vdW": 0.57, "rev-vdW-DF2": 0.78}, "agreement": "The slab's 3 methods with dispersion agree on the sign, and span 0.21 eV, or 30% of r²SCAN+rVV10's value."}, {"quantity": "barrier, from the bound precursor to the saddle", "eV": {"r²SCAN+rVV10": 1.13, "optB88-vdW": 1.12, "rev-vdW-DF2": 1.16}, "agreement": "The slab's 3 methods with dispersion span 0.04 eV, or 4% of r²SCAN+rVV10's value."}, {"quantity": "reaction energy with all the products on the surface, from the layer and the gas apart", "eV": {"r²SCAN+rVV10": 0.36, "optB88-vdW": 0.31, "rev-vdW-DF2": 0.5}, "agreement": "The slab's 3 methods with dispersion agree on the sign, and span 0.19 eV, or 53% of r²SCAN+rVV10's value."}], "states": [{"state": "the reaction's top", "energy_eV": 0.69, "lengths_Å": {"Hf193–N185": 2.15, "Hf193–Cl194": 3.78, "Cl194–Cu84": 2.42}, "height_of_its_Hf_above_the_undisturbed_layer's_highest_heavy_atom_Å": -1.4, "bonded_neighbours_Å": {"Cu84": "Cl194 2.42, 9 Cu at 2.51 to 2.56", "N185": "C186 1.48, C184 1.49, Si151 1.87, Hf193 2.15", "Hf193": "N185 2.15, Cl197 2.30, Cl196 2.31, Cl195 2.31, C186 2.57, C184 2.75", "Cl194": "Cu84 2.42, Cu86 2.56"}, "bader_charges_e": {"Cu84": 0.11, "N185": -1.44, "Hf193": 2.4, "Cl194": -0.65}, "work_function_eV": 3.6, "dipole_e_Å": 1.12}, {"state": "the products on the surface", "energy_eV": 0.36, "lengths_Å": {"Hf193–N185": 2.17, "Hf193–Cl194": 5.41, "Cl194–Cu84": 2.39}, "height_of_its_Hf_above_the_undisturbed_layer's_highest_heavy_atom_Å": -0.5, "bonded_neighbours_Å": {"Cu84": "Cl194 2.39, 9 Cu at 2.47 to 2.61", "N185": "C186 1.49, C184 1.49, Si151 1.84, Hf193 2.17", "Hf193": "N185 2.17, Cl195 2.32, Cl197 2.32, Cl196 2.33, C155 2.70", "Cl194": "Cu84 2.39, Cu82 2.41, Cu83 2.44"}, "bader_charges_e": {"Cu84": 0.11, "N185": -1.52, "Hf193": 2.39, "Cl194": -0.61}, "work_function_eV": 3.47, "dipole_e_Å": 1.22}]}], "rates": {"celsius": [150, 250, 350], "gas_pressure_Pa": 10, "log10_collisions_with_a_site_per_second": [4.2, 4.1, 4.1], "the_whole_molecule": {"vibrations": "estimated", "entropy_of_adsorption_J_per_mol_K_at_250_C_and_1_bar": -164, "desorption": {"log10_rate_constant_per_second": {"r²SCAN+rVV10": [12.6, "at once", "at once"], "rev-vdW-DF2": ["at once", "at once", "at once"], "optB88-vdW": [11.2, 12.2, 12.9]}}, "log10_share_of_sites_taken_if_it_did_not_react": {"r²SCAN+rVV10": [-8.5, -9.3, -9.8], "rev-vdW-DF2": [-9.1, -9.8, -10.2], "optB88-vdW": [-7.0, -8.1, -8.8], "spread": [2.1, 1.7, 1.4]}}, "reactions": [{"equation": "HfCl₄ → HfCl₃* + Cl*"}, {"equation": "[C₁₂H₂₈NSi]* + HfCl₄ → Cl* + [C₁₂H₂₈NSi]HfCl₃*, where the inhibitor's group is in square brackets", "note": "By r²SCAN+rVV10 at 150 °C its product mostly falls back, so its rate rests on the assumed further step, and would be higher if that is quicker.", "vibrations": "estimated", "over_its_transition_state_from_the_bound_molecule": {"log10_prefactor_per_second_at_250_C": 12.7, "log10_rate_constant_per_second": {"r²SCAN+rVV10": [-0.6, 2.0, 3.7], "rev-vdW-DF2": [-1.0, 1.6, 3.4], "optB88-vdW": [-0.5, 2.0, 3.7], "spread": [0.5, 0.4, 0.3]}}, "log10_rate_per_site_per_second_if_it_were_the_only_reaction": {"r²SCAN+rVV10": [-17.3, -16.3, -15.6], "rev-vdW-DF2": [-19.1, -17.7, -16.8], "optB88-vdW": [-16.8, -15.9, -15.3], "spread": [2.3, 1.8, 1.5]}}]}}, "on_the_layer_with_one_molecule_missing": {"the_layer_alone": {"room_above_the_roomiest_site_Å": 5.2, "work_function_eV": 3.87, "dipole_e_Å": 0.89}, "binding": {"value": {"quantity": "adsorption energy of the whole precursor, which is negative where it binds", "eV": {"r²SCAN+rVV10": -1.62, "optB88-vdW": -1.36, "rev-vdW-DF2": -1.18}, "agreement": "The slab's 3 methods with dispersion agree on the sign, and span 0.44 eV, or 27% of r²SCAN+rVV10's value."}, "held_by": "bonding of its Hf to the face's Cu and bonding of its Cl to the face's Cu", "shortest_distances_Å": {"its Cl to the face's Cu": 2.41, "its Hf to the face's Cu": 2.69}, "height_of_its_Hf_above_the_undisturbed_layer's_highest_heavy_atom_Å": -2.3, "bader_charge_of_the_bound_molecule_e": -0.33}, "reactions": [{"sort": "scission of its Hf–Cl bond", "equation": "HfCl₄ → HfCl₃* + Cl*", "outcome": "DFT converged a saddle, which in the learned potential leads from the whole precursor to the products. On the way in between the inhibitors, the potential found no hump that lay above both its own top of the reaction and a level 1.1 eV under the gas.", "values": [{"quantity": "energy of the saddle, from the layer and the gas apart", "eV": {"r²SCAN+rVV10": -1.39, "optB88-vdW": -1.13, "rev-vdW-DF2": -0.97}, "agreement": "The slab's 3 methods with dispersion agree on the sign, and span 0.42 eV, or 30% of r²SCAN+rVV10's value."}, {"quantity": "barrier, from the bound precursor to the saddle", "eV": {"r²SCAN+rVV10": 0.23, "optB88-vdW": 0.23, "rev-vdW-DF2": 0.21}, "agreement": "The slab's 3 methods with dispersion span 0.02 eV, or 9% of r²SCAN+rVV10's value."}, {"quantity": "that top less the same reaction's on the clean face, each from its own reactants apart, in its own cell and at its own best site, which needn't be the same one", "eV": {"r²SCAN+rVV10": -0.28, "optB88-vdW": -0.43, "rev-vdW-DF2": -0.34}, "agreement": "The slab's 3 methods with dispersion agree on the sign, and span 0.15 eV, or 54% of r²SCAN+rVV10's value."}, {"quantity": "reaction energy with all the products on the surface, from the layer and the gas apart", "eV": {"r²SCAN+rVV10": -1.42, "optB88-vdW": -1.14, "rev-vdW-DF2": -0.99}, "agreement": "The slab's 3 methods with dispersion agree on the sign, and span 0.43 eV, or 30% of r²SCAN+rVV10's value."}], "states": [{"state": "the reaction's top", "energy_eV": -1.39, "lengths_Å": {"Hf151–Cl153": 3.22, "Cl153–Cu82": 2.38}, "height_of_its_Hf_above_the_undisturbed_layer's_highest_heavy_atom_Å": -2.3, "bonded_neighbours_Å": {"Cu82": "Cl153 2.38, 9 Cu at 2.49 to 2.62", "Hf151": "Cl154 2.34, Cl155 2.34, Cl152 2.35, Cu95 2.69, Cu96 2.76, Cu100 3.01, Cu91 3.29", "Cl153": "Cu100 2.35, Cu82 2.38"}, "bader_charges_e": {"Cu82": 0.12, "Hf151": 2.18, "Cl153": -0.6}, "work_function_eV": 4.3, "dipole_e_Å": 0.54}, {"state": "the products on the surface", "energy_eV": -1.42, "lengths_Å": {"Hf151–Cl153": 3.98, "Cl153–Cu82": 2.33}, "height_of_its_Hf_above_the_undisturbed_layer's_highest_heavy_atom_Å": -2.3, "bonded_neighbours_Å": {"Cu82": "Cl153 2.33, 9 Cu at 2.47 to 2.65", "Hf151": "Cl154 2.33, Cl152 2.33, Cl155 2.34, Cu95 2.71, Cu96 2.76, Cu91 2.98", "Cl153": "Cu82 2.33, Cu100 2.37, Cu104 2.44"}, "bader_charges_e": {"Cu82": 0.14, "Hf151": 2.16, "Cl153": -0.57}, "work_function_eV": 4.28, "dipole_e_Å": 0.56}], "positions_Å": {"the reaction's top": "Cu82 -1.48 4.99 12.19; Cu91 -3.64 11.29 12.22; Cu95 -3.65 8.80 12.09; Cu96 -1.46 10.05 12.11; Cu100 -1.49 7.60 12.19; Hf151 -2.53 9.20 14.51; Cl152 -3.54 11.24 15.11; Cl153 -1.13 6.33 14.13; Cl154 -0.48 9.42 15.61; Cl155 -3.97 7.75 15.65"}}], "not_searched": ["No further reaction was searched, since in the learned potential the precursor reacts freely with the face itself."], "rates": {"celsius": [150, 250, 350], "gas_pressure_Pa": 10, "log10_collisions_with_a_site_per_second": [4.2, 4.1, 4.1], "the_whole_molecule": {"vibrations": "estimated", "entropy_of_adsorption_J_per_mol_K_at_250_C_and_1_bar": -171, "desorption": {"log10_prefactor_per_second_at_250_C": 16.8, "arrhenius_activation_energy_eV_at_250_C": {"r²SCAN+rVV10": 1.55, "rev-vdW-DF2": 1.12, "optB88-vdW": 1.3}, "log10_rate_constant_per_second": {"r²SCAN+rVV10": [-1.7, 1.9, 4.3], "rev-vdW-DF2": [3.5, 6.0, 7.8], "optB88-vdW": [1.4, 4.3, 6.3], "spread": [5.2, 4.1, 3.5]}}, "log10_share_of_sites_taken_if_it_did_not_react": {"r²SCAN+rVV10": [0.0, 0.0, -0.4], "rev-vdW-DF2": [-0.1, -1.9, -3.7], "optB88-vdW": [0.0, -0.4, -2.3], "spread": [0.1, 1.9, 3.3]}}, "reactions": [{"equation": "HfCl₄ → HfCl₃* + Cl*", "note": "By r²SCAN+rVV10 at 150 °C its product mostly falls back, so its rate rests on the assumed further step, and would be higher if that is quicker, as when its parts move apart on the metal or one of them desorbs.", "vibrations": "from the clean face and estimated", "over_its_transition_state_from_the_bound_molecule": {"log10_prefactor_per_second_at_250_C": 13.1, "arrhenius_activation_energy_eV_at_250_C": {"r²SCAN+rVV10": 0.27, "rev-vdW-DF2": 0.26, "optB88-vdW": 0.27}, "log10_rate_constant_per_second": {"r²SCAN+rVV10": [9.9, 10.5, 10.9], "rev-vdW-DF2": [10.1, 10.6, 11.0], "optB88-vdW": [9.9, 10.5, 10.9], "spread": [0.2, 0.1, 0.1]}}, "log10_reverse_rate_constant_per_second": {"r²SCAN+rVV10": [11.9, 11.9, 12.0], "rev-vdW-DF2": [12.1, 12.1, 12.1], "optB88-vdW": [12.2, 12.2, 12.2], "spread": [0.3, 0.3, 0.2]}, "log10_rate_of_first_reaching_its_product_per_site_per_second": {"r²SCAN+rVV10": [4.2, 4.1, 4.1], "rev-vdW-DF2": [4.2, 4.1, 4.1], "optB88-vdW": [4.2, 4.1, 4.1], "spread": [0.0, 0.0, 0.0]}, "log10_rate_per_site_per_second": {"r²SCAN+rVV10": [-2.0, -1.5, -1.5], "rev-vdW-DF2": [-2.1, -3.4, -4.8], "optB88-vdW": [-2.3, -2.2, -3.6], "spread": [0.3, 1.9, 3.3]}}]}}, "run_times": ["annealing of the layer with the learned potential PET-MAD and D3(BJ), 2 runs (150 to 192 atoms): 426 to 781 s each on 16 vCPUs (AMD EPYC, Intel Xeon).", "search for the precursor's poses on the layer with the learned potential PET-MAD and D3(BJ), 2 runs (155 to 197 atoms): 712 to 958 s each on 16 vCPUs (Intel Xeon).", "search for the precursor's reaction in the layer with the learned potential PET-MAD and D3(BJ), 3 runs (155 to 197 atoms): 2,391 to 5,637 s each on 16 vCPUs (Intel Xeon).", "r²SCAN+rVV10 relaxation of a molecule in the DFT code, with the learned potential PET-MAD choosing the steps (5 atoms): 25 s on 8 vCPUs (AMD EPYC).", "r²SCAN+rVV10 single point of a molecule in the DFT code, with a search for lower electronic states (5 atoms): 30 s on 8 vCPUs (AMD EPYC).", "r²SCAN+rVV10 relaxation, with the learned potential PET-MAD choosing the steps, 14 runs (150 to 197 atoms): 69 to 2,195 s each on 16 vCPUs (AMD EPYC, Intel Xeon).", "anneals by molecular dynamics, and relaxations with a learned potential, and not DFT, 8 runs (155 to 197 atoms): 135 to 195 s each on one shared H100.", "r²SCAN+rVV10 single point, with a search for lower electronic states, 10 runs (150 to 197 atoms): 1,507 to 5,858 s each on 16 vCPUs (AMD EPYC, Intel Xeon).", "r²SCAN+rVV10 search for a saddle in the DFT code, with the learned potential PET-MAD choosing the steps, 6 runs (155 to 197 atoms): 562 to 1,431 s each on 16 vCPUs (AMD EPYC, Intel Xeon).", "a run of the DFT code that needed more memory, 9 runs (197 atoms): 794 to 5,303 s each on 16 vCPUs (AMD EPYC, Intel Xeon).", "r²SCAN+rVV10 single point, with a search for lower electronic states (197 atoms): 1,171 s on 32 vCPUs (AMD EPYC).", "r²SCAN+rVV10 held relaxation, with the learned potential PET-MAD choosing the steps (197 atoms): 279 s on 16 vCPUs (AMD EPYC).", "rev-vdW-DF2 single point, with a search for lower electronic states, 7 runs (150 to 197 atoms): 467 to 4,029 s each on 16 vCPUs (AMD EPYC, Intel Xeon).", "optB88-vdW single point, with a search for lower electronic states, 7 runs (150 to 197 atoms): 456 to 3,760 s each on 16 vCPUs (AMD EPYC, Intel Xeon).", "rev-vdW-DF2 single point of a molecule in the DFT code, with a search for lower electronic states (5 atoms): 24 s on 8 vCPUs (AMD EPYC).", "optB88-vdW single point of a molecule in the DFT code, with a search for lower electronic states (5 atoms): 24 s on 8 vCPUs (AMD EPYC).", "rev-vdW-DF2 single point, with a search for lower electronic states, 4 runs (197 atoms): 492 to 1,387 s each on 32 vCPUs (AMD EPYC, Intel Xeon).", "optB88-vdW single point, with a search for lower electronic states, 4 runs (197 atoms): 375 to 1,938 s each on 32 vCPUs (AMD EPYC, Intel Xeon)."]}